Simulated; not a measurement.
{"formula": "Na4WO5", "space_group": "P-1", "property": "effective masses", "method": {"name": "r²SCAN without spin–orbit coupling or phonons, as the bare bands' conductivity masses, averaged over each edge's carriers at 300 K", "program": "Our DFT code and BoltzTraP2 26.3.1"}, "notes": ["A carrier's mass is the harmonic mean over directions.", "The distance to the next band is the least at one k-point, among the states within 0.1 eV of the edge.", "A density-of-states mass gives the effective density of states at 300 K, and can lie under the conductivity mass where a band isn't parabolic.", "Spin–orbit coupling on its heavy atoms can change the masses markedly.", "Values are capped at 50 mₑ. A heavier mass is only rough, and the interpolation's noise can make it far too light.", "Coordinates of k are in the reciprocal axes of the conventional cell.", "The remaining notes are on the crystal's structure and ground state.", "In a wide-gap oxide of Ti, V, Nb, Ta, Mo or W, the gap in r²SCAN is typically 0 to 15% below the measured edge of absorption, by our tests."], "caution": "Some of these results are doubtful; see the notes after them.", "structure": {"cell": {"a": 5.635, "b": 5.657, "c": 8.425, "alpha": 101.3, "beta": 109.23, "gamma": 102.13}, "sites": [["Na", "1a", 0, 0, 0], ["Na", "1g", 0, 0.5, 0.5], ["Na", "2i", 0.1947, 0.4873, 0.9042], ["Na", "2i", 0.1977, 0.0019, 0.3974], ["Na", "2i", 0.378, 0.49, 0.2918], ["W", "2i", 0.3974, 0.9978, 0.793], ["O", "2i", 0.0642, 0.7796, 0.7585], ["O", "2i", 0.2402, 0.2107, 0.6841], ["O", "2i", 0.2602, 0.7864, 0.1563], ["O", "2i", 0.4076, 0.7802, 0.5995], ["O", "2i", 0.4222, 0.1923, 0.0363]], "relaxed_in": "r²SCAN", "starting_structure": "a calculated one from the Materials Project"}, "values": {"electron_mass_mₑ": 4.5, "electron_masses_by_direction_mₑ": {"at 20° from the normal to the ab plane": 2.5, "at 14° from a": 5.9, "at 14° from the normal to the ac plane": 11}, "electron_density_of_states_mass_mₑ": 8.5, "effective_density_of_conduction_states_at_300_K_per_cm3": 6.2e+20, "conduction_bottom_at": "near k = (0.3, 0.42, −0.17)", "distance_to_the_next_conduction_band_eV": 0.03, "hole_mass_mₑ": 23, "hole_masses_by_direction_mₑ": {"at 2° from b": 10, "at 12° from a": 36, "at 6° from the normal to the ab plane": "over 50"}, "hole_density_of_states_mass_mₑ": 19, "effective_density_of_valence_states_at_300_K_per_cm3": 2.1e+21, "valence_top_at": "near k = (0.32, −0.55, 0.21)", "distance_to_the_next_valence_band_eV": 0.0}, "ground_state": {"method": "r²SCAN", "program": "our DFT code", "energy_above_hull_meV_per_atom": 0, "magnetic_order": "none"}, "notes_on_the_results": {"notes": ["Holes, whose edge lies at a point near k = (0.32, −0.55, 0.21): 10.5 mₑ at 2° from b, 35.8 at 12° from a and 130 at 6° from the normal to the ab plane, with a harmonic mean of 23.0. Their density-of-states mass, with all bands and valleys, is 19.4 mₑ. At the edge's own wavevector, the next band lies 0.11 eV lower. Among the states within 0.1 eV of the edge, that vertical distance falls to zero.", "HSE06 puts the conduction bottom near k = (0.31, 0.25, −0.2), so the electrons' masses may differ from these.", "The remaining notes are on the crystal's structure and ground state.", "An estimate puts this formula's other structure higher. It rests on a stored DFT result in VASP's r²SCAN+rVV10, shifted by a fit to the scale of our DFT code's r²SCAN. Only the shift depends on a structure that a learned potential relaxed."], "on_the_method": {"known_error": "We have no test on bands as narrow as its electrons' and holes', whose masses depend strongly on the functional, and whose real carriers often hop as small polarons."}}, "run_times": {"this_property": ["Our DFT code, r²SCAN single point with band energies, 5 runs (20 atoms, 48 k-points): from 10 s (bands at 122 k-points) to 24 s (bands at 320 k-points) on 16 vCPUs (AMD EPYC), summing to 78 s.", "Our DFT code, r²SCAN single point with band energies (20 atoms, 48 k-points, bands at 2 k-points): 15 s on 4 vCPUs (AMD EPYC).", "BoltzTraP2, band interpolation and Boltzmann transport (20 atoms, 12 bands, 482 irreducible k-points): 10 s on 4 vCPUs (AMD EPYC).", "Together these used 22 vCPU-minutes."]}}